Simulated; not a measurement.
{"material": "amorphous SiO₂/largely crystalline HfO₂ with an oxide layer of 50% Gd and 50% La", "family": "dipole layers between amorphous silica and largely crystalline hafnia", "design": {"dopant": "La", "codopant": "Gd", "share": 50}, "added_cations_1e14_per_cm2": {"Gd": 3.63, "La": 3.63}, "method": "Learned potentials made this structure. NEP89 quenched the two films, and PET-MAD relaxed them, and then, with every mass set to 25 u, melted the middle of the stack at 5000 K, held it at 3200 K for 4.5 ps, cooled it to 1400 K in 9 ps and then to 100 K, and relaxed it. r²SCAN in VASP at 420 eV (PAW, Γ point, dipole correction) then relaxed it for up to 12 steps, towards 0.12 eV/Å. Atoms tagged 0 stayed where the potentials put them, and those tagged 2 moved as one body. A threshold shift is the vacuum step of a blank, which is the same stack with a layer of HfO₂, less this stack's. The learned potential is poor for open 4f shells, so it melted Y in place of Gd, and only the DFT relaxation tells the two apart. There Gd is trivalent, with its 4f electrons held in the core, so their levels are left out of the gap. Our DFT code has no PAW file of Eu, Gd or Yb with 4f in the core, so VASP calculated these cells. The undoped ones are our DFT code's.", "check_against_measurements": "This method missed its check: for six elements, differences between mean shifts were 0.32 V off, where 0.25 was allowed and predicting no change gives 0.44. That supports a large change's direction, and not its size. The other quantities are unchecked. Measured with Gd alone, in other stacks: about −0.35 V from a cap of unknown dose, though +0.11 V without the gate's silicon overlayer (Caraveo-Frescas et al., Applied Physics Letters, 2012).", "limits": "There is no silicon channel, gate metal or fixed charge, and the layer was put at the interface by hand. The potentials have no explicit long-range electrostatics. PET-MAD's energies favour large dipoles more than r²SCAN's do, so it probably exaggerates differences between layers. The slab's free faces can set its gap. The melt's height is fixed by an assumed volume for each oxide, which the added thickness mostly repeats.", "note": "This is one small glass. Its step scatters from glass to glass by 0.6 to 1.2 V, depending on the layer, so only the mean of many is a prediction. A state's shares are of its weight inside VASP's PAW spheres, and another division would give other shares.", "zero_of_the_shifts": "The blank only adds HfO₂ to HfO₂, which should shift nothing, yet its vacuum step lies 0.26 ± 0.05 V from that of the stack with no layer, for an unknown cause. So the zero of these shifts is unsure by about that much, and those from the blank were mostly more negative than the measured ones.", "threshold_shift_of_all_cells_V": {"mean": -0.617, "standard_error": 0.077, "cells": 128, "mean_from_the_stack_with_no_layer": -0.352}, "r2SCAN": {"vacuum_step_hafnia_less_silica_eV": -2.41, "slab_gap_eV": 3.487, "highest_filled_state_shares": {"O": 0.9, "Si": 0.0, "Hf": 0.01, "Gd": 0.05, "La": 0.04}, "lowest_empty_state_shares": {"O": 0.15, "Si": 0.0, "Hf": 0.85, "Gd": 0.0, "La": 0.0}, "threshold_shift_V": 1.494, "largest_force_left_eV_per_angstrom": 0.1, "dopants": {"Gd": {"effective_coordination_number": 5.0, "oxygen_bond_angstrom": 2.295, "share_of_its_oxygens_on_Si": 0.35, "share_of_its_oxygens_on_Hf": 0.59}, "La": {"effective_coordination_number": 5.36, "oxygen_bond_angstrom": 2.412, "share_of_its_oxygens_on_Si": 0.32, "share_of_its_oxygens_on_Hf": 0.73}}, "Si_O_Si_bridges": 42, "oxygens_on_one_Si": 12, "O_O_bonds": 0}, "structure_from_the_learned_potentials": {"cell_angstrom": [10.5, 10.5, 30.0], "elements": "O O O O O O O O O O Si O O Si O Si O Si Si Si O O Si O Si Si O O O O O O O O O Si Si Si Si O O O O Si Si Si Si O O O O O O Si O Si Si Si O Si Si O O O Si O O O O O O O O O Hf O O Hf O O O O Hf Hf O Hf Hf O O O O O O O Hf Hf Hf O O O Hf O O O O Hf O O O O O Hf Hf O O O O Hf O O O Hf Hf O O Hf Hf O O O Hf O Hf O O Hf Hf O Hf O Hf O O O Gd O O La Gd O Gd O La O La O O O Gd O O O La O", "tags": "11111101011001100110110011000111111010000000110010101101010001010100000021221212222211112112111112211221111222121222221121212211222221111121221111111111111111111111", "positions_angstrom": [[1.074, 4.144, 13.428], [4.123, 6.012, 13.531], [9.877, 10.142, 11.315], [1.472, 0.432, 9.961], [10.167, 4.777, 11.321], [9.202, 2.906, 13.317], [4.453, 9.65, 7.054], [7.583, 9.607, 15.341], [8.537, 1.467, 6.606], [5.419, 8.192, 10.976], [4.984, 5.445, 12.293], [7.376, 3.233, 5.293], [0.946, 4.693, 7.295], [2.929, 0.842, 12.694], [5.906, 0.193, 10.904], [6.876, 3.673, 9.216], [5.668, 2.308, 6.818], [5.191, 9.575, 11.8], [1.629, 1.963, 10.493], [7.638, 4.477, 6.334], [7.681, 4.545, 10.297], [6.971, 2.114, 9.646], [7.037, 1.801, 6.078], [3.736, 7.984, 9.113], [6.799, 8.716, 14.219], [10.477, 10.298, 9.818], [4.227, 7.091, 6.707], [0.634, 2.072, 6.886], [2.06, 8.692, 7.188], [6.204, 1.994, 14.496], [5.212, 3.827, 12.553], [4.34, 5.858, 10.84], [7.927, 8.07, 13.268], [0.37, 2.365, 11.408], [6.548, 4.669, 14.659], [10.15, 5.696, 7.318], [5.633, 3.445, 14.094], [1.544, 3.213, 7.624], [5.978, 0.838, 9.465], [6.539, 0.26, 5.701], [0.088, 8.867, 9.02], [5.784, 6.479, 8.683], [7.687, 3.846, 7.832], [4.573, 2.698, 7.944], [7.936, 6.653, 12.51], [4.847, 7.1, 9.906], [0.469, 8.68, 7.438], [9.09, 5.178, 6.193], [6.457, 6.109, 12.308], [5.279, 3.87, 8.858], [5.895, 9.606, 13.244], [10.352, 9.984, 6.662], [2.926, 1.972, 11.476], [0.205, 9.834, 12.737], [9.738, 0.863, 8.793], [10.399, 3.501, 12.443], [5.798, 6.813, 7.076], [9.047, 5.436, 10.315], [4.536, 1.378, 8.9], [9.944, 0.983, 7.192], [3.575, 8.362, 7.524], [8.912, 5.744, 13.405], [6.461, 5.6, 6.247], [3.677, 10.016, 12.095], [6.073, 9.755, 6.917], [3.477, 1.417, 14.094], [9.519, 5.755, 8.812], [6.605, 8.215, 6.765], [3.15, 3.108, 7.283], [6.627, 10.364, 8.333], [1.504, 2.949, 9.212], [10.481, 7.232, 6.921], [4.518, 1.345, 22.89], [2.721, 5.218, 21.115], [1.016, 8.066, 24.28], [1.014, 9.32, 22.696], [6.255, 5.321, 20.986], [6.265, 5.481, 23.179], [2.972, 2.809, 20.254], [1.018, 6.594, 22.892], [6.264, 4.106, 24.65], [8.012, 9.322, 22.697], [9.766, 5.483, 23.179], [4.518, 2.814, 24.281], [0.911, 5.327, 18.938], [2.624, 1.306, 18.979], [9.801, 1.004, 18.825], [8.365, 2.372, 19.455], [8.015, 6.597, 22.889], [8.075, 5.334, 19.002], [0.691, 2.43, 19.321], [1.019, 4.068, 22.7], [6.773, 7.921, 19.872], [6.435, 0.016, 21.009], [4.882, 5.807, 15.443], [1.054, 9.233, 20.548], [4.553, 1.422, 15.86], [2.768, 1.666, 24.707], [2.766, 4.107, 24.658], [2.609, 0.024, 21.021], [7.924, 4.044, 20.52], [9.761, 1.668, 24.707], [2.768, 6.918, 24.707], [9.773, 4.851, 21.018], [10.274, 3.711, 16.051], [6.113, 6.223, 18.859], [4.348, 3.684, 15.151], [6.265, 9.358, 24.655], [8.016, 1.35, 22.881], [4.516, 6.596, 22.888], [7.951, 10.312, 18.884], [9.764, 0.232, 23.18], [4.428, 4.116, 20.626], [6.265, 6.915, 24.706], [9.766, 6.918, 24.705], [4.522, 9.321, 22.694], [4.513, 4.069, 22.698], [2.766, 0.232, 23.179], [4.405, 5.166, 18.977], [9.766, 0.045, 20.903], [1.015, 1.344, 22.896], [6.452, 1.279, 19.205], [4.518, 8.066, 24.279], [9.746, 7.97, 20.359], [2.766, 9.359, 24.648], [8.016, 2.816, 24.276], [8.063, 9.236, 20.599], [6.037, 2.907, 20.272], [8.016, 4.074, 22.694], [6.27, 1.665, 24.704], [8.015, 8.066, 24.28], [9.764, 4.109, 24.651], [6.268, 0.229, 23.179], [6.214, 1.4, 17.24], [0.706, 7.779, 17.878], [1.126, 4.07, 20.476], [9.823, 6.688, 18.827], [4.668, 7.689, 18.34], [1.016, 2.817, 24.284], [4.509, 0.47, 19.073], [2.767, 5.479, 23.184], [9.761, 9.359, 24.652], [3.013, 5.674, 16.27], [6.253, 5.826, 16.969], [9.964, 8.746, 16.131], [8.646, 7.422, 17.356], [9.733, 0.525, 16.932], [4.462, 8.981, 20.398], [0.554, 6.39, 13.229], [1.4, 0.415, 12.938], [2.629, 6.649, 18.242], [4.478, 10.042, 16.13], [6.174, 9.14, 17.142], [5.921, 7.647, 15.083], [8.667, 1.441, 14.957], [10.487, 6.863, 15.209], [0.784, 8.35, 12.617], [2.946, 2.053, 17.105], [1.883, 3.761, 15.573], [2.414, 7.902, 20.152], [1.122, 10.403, 18.879], [8.657, 6.829, 11.054], [8.68, 5.321, 15.714], [9.854, 10.065, 14.111]]}, "structure_after_r2SCAN": {"cell_angstrom": [10.5, 10.5, 30.0], "elements": "O O O O O O O O O O Si O O Si O Si O Si Si Si O O Si O Si Si O O O O O O O O O Si Si Si Si O O O O Si Si Si Si O O O O O O Si O Si Si Si O Si Si O O O Si O O O O O O O O O Hf O O Hf O O O O Hf Hf O Hf Hf O O O O O O O Hf Hf Hf O O O Hf O O O O Hf O O O O O Hf Hf O O O O Hf O O O Hf Hf O O Hf Hf O O O Hf O Hf O O Hf Hf O Hf O Hf O O O Gd O O La Gd O Gd O La O La O O O Gd O O O La O", "tags": "11111101011001100110110011000111111010000000110010101101010001010100000021221212222211112112111112211221111222121222221121212211222221111121221111111111111111111111", "positions_angstrom": [[0.89, 4.052, 13.45], [3.941, 6.015, 13.433], [9.783, 10.126, 11.279], [1.443, 0.413, 9.979], [10.109, 4.785, 11.322], [9.006, 2.849, 13.151], [4.453, 9.65, 7.054], [7.377, 9.559, 15.328], [8.537, 1.467, 6.606], [5.368, 8.147, 10.999], [4.828, 5.407, 12.226], [7.376, 3.233, 5.293], [0.946, 4.693, 7.295], [2.814, 0.794, 12.653], [5.85, 0.167, 10.888], [6.876, 3.673, 9.216], [5.668, 2.308, 6.818], [5.098, 9.557, 11.758], [1.582, 1.956, 10.477], [7.638, 4.477, 6.334], [7.657, 4.554, 10.296], [6.97, 2.113, 9.659], [7.037, 1.801, 6.078], [3.736, 7.984, 9.113], [6.597, 8.664, 14.202], [10.447, 10.288, 9.81], [4.227, 7.091, 6.707], [0.634, 2.072, 6.886], [2.06, 8.692, 7.188], [5.947, 2.006, 14.51], [4.981, 3.79, 12.519], [4.244, 5.822, 10.758], [7.747, 7.945, 13.337], [0.297, 2.35, 11.358], [6.255, 4.69, 14.621], [10.15, 5.696, 7.318], [5.355, 3.438, 14.074], [1.544, 3.213, 7.624], [5.978, 0.838, 9.465], [6.539, 0.26, 5.701], [0.088, 8.867, 9.02], [5.784, 6.479, 8.683], [7.687, 3.846, 7.832], [4.573, 2.698, 7.944], [7.791, 6.57, 12.492], [4.821, 7.077, 9.891], [0.469, 8.68, 7.438], [9.09, 5.178, 6.193], [6.324, 6.019, 12.241], [5.279, 3.87, 8.858], [5.791, 9.612, 13.209], [10.352, 9.984, 6.662], [2.856, 1.959, 11.483], [0.056, 9.832, 12.72], [9.738, 0.863, 8.793], [10.265, 3.462, 12.381], [5.798, 6.813, 7.076], [9.01, 5.457, 10.304], [4.536, 1.378, 8.9], [9.944, 0.983, 7.192], [3.575, 8.362, 7.524], [8.747, 5.644, 13.397], [6.461, 5.6, 6.247], [3.577, 9.982, 12.044], [6.073, 9.755, 6.917], [3.318, 1.378, 14.063], [9.519, 5.755, 8.812], [6.605, 8.215, 6.765], [3.15, 3.108, 7.283], [6.627, 10.364, 8.333], [1.504, 2.949, 9.212], [10.481, 7.232, 6.921], [4.066, 1.397, 22.769], [2.27, 5.281, 21.009], [0.564, 8.118, 24.158], [0.561, 9.372, 22.575], [5.799, 5.403, 20.888], [5.813, 5.534, 23.058], [2.533, 2.9, 20.142], [0.566, 6.647, 22.771], [5.812, 4.159, 24.528], [7.56, 9.374, 22.576], [9.313, 5.536, 23.058], [4.066, 2.867, 24.16], [0.461, 5.389, 18.822], [2.192, 1.361, 18.928], [9.377, 1.095, 18.757], [7.937, 2.453, 19.407], [7.563, 6.65, 22.768], [7.645, 5.421, 18.942], [0.268, 2.51, 19.233], [0.567, 4.121, 22.578], [6.36, 8.008, 19.748], [6.009, 0.087, 20.922], [4.566, 5.824, 15.364], [0.615, 9.266, 20.407], [4.236, 1.452, 15.852], [2.315, 1.719, 24.586], [2.313, 4.16, 24.537], [2.144, 0.096, 20.908], [7.48, 4.126, 20.423], [9.309, 1.72, 24.586], [2.315, 6.971, 24.586], [9.338, 4.937, 20.916], [9.866, 3.658, 15.978], [5.668, 6.283, 18.778], [4.068, 3.696, 15.129], [5.813, 9.411, 24.534], [7.564, 1.402, 22.76], [4.064, 6.649, 22.767], [7.538, 10.396, 18.817], [9.311, 0.284, 23.059], [3.98, 4.19, 20.518], [5.812, 6.968, 24.585], [9.313, 6.97, 24.584], [4.07, 9.373, 22.573], [4.061, 4.122, 22.577], [2.313, 0.285, 23.058], [3.958, 5.236, 18.879], [9.332, 0.103, 20.818], [0.563, 1.397, 22.775], [6.04, 1.366, 19.162], [4.065, 8.118, 24.158], [9.3, 8.036, 20.315], [2.314, 9.411, 24.527], [7.564, 2.868, 24.154], [7.64, 9.303, 20.504], [5.604, 3.012, 20.177], [7.564, 4.126, 22.572], [5.818, 1.717, 24.583], [7.563, 8.119, 24.159], [9.312, 4.162, 24.53], [5.816, 0.282, 23.058], [5.835, 1.492, 17.224], [0.278, 7.93, 17.955], [0.688, 4.148, 20.361], [9.387, 6.76, 18.784], [4.272, 7.744, 18.228], [0.564, 2.87, 24.162], [4.089, 0.576, 19.03], [2.314, 5.532, 23.063], [9.308, 9.412, 24.531], [2.669, 5.724, 16.135], [5.875, 5.829, 16.926], [9.634, 8.816, 16.065], [8.263, 7.472, 17.3], [9.324, 0.623, 16.888], [4.039, 9.075, 20.271], [0.413, 6.357, 13.308], [1.287, 0.368, 12.903], [2.213, 6.735, 18.105], [4.178, 10.074, 16.115], [5.897, 9.183, 17.098], [5.643, 7.648, 15.046], [8.397, 1.498, 14.82], [10.206, 6.841, 15.282], [0.598, 8.33, 12.674], [2.572, 2.06, 17.052], [1.539, 3.727, 15.589], [2.022, 7.974, 20.093], [0.679, 10.489, 18.795], [8.566, 6.822, 11.074], [8.348, 5.334, 15.708], [9.662, 10.12, 14.058]]}, "run_times": ["melt and quench of 2 cells with the learned potential PET-MAD, 64 runs (164 atoms): 2,233 to 5,214 s each on 4 vCPUs (AMD EPYC, Intel Xeon).", "r²SCAN relaxation in VASP, 128 runs (164 atoms): 1,324 to 6,794 s each on 16 vCPUs (AMD EPYC, Intel Xeon).", "HSE06 single point in VASP, 4 runs (164 atoms): 1,535 to 2,508 s each on 16 vCPUs (AMD EPYC)."]}